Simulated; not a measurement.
{"formula": "SmNbO4", "space_group": "C2/c", "property": "relaxed structure and ground state", "method": {"name": "HSEsol", "program": "our DFT code", "in_general": "The crystal is relaxed with density functional theory in our DFT code, a plane-wave PAW code, using HSEsol, a hybrid of PBEsol with a quarter of exact exchange at short range, with spin. DFT starts from a learned potential's guess (PET-MAD or PET-OMat) where that lies near the starting structure, and from the starting structure too where the guess goes far. A few collinear magnetic orders are tried wherever a moment survives, and the relaxation keeps the starting symmetry unless such an order lowers it. All this is at 0 K, for perfectly ordered crystals, without zero-point energy, spin–orbit coupling, a Hubbard U or long-range dispersion forces. Here r²SCAN relaxes each crystal first and searches its magnetic orders. HSEsol then relaxes it again on a coarser k-mesh, and its energy is corrected to the usual mesh by the change that r²SCAN shows between the two. In HSE06, where we tested it, that leaves an error of about 2 meV per atom in an insulator, and up to 20 in a metal. Where both functionals give a crystal no moments and a gap of over 0.15 eV, and r²SCAN shows that the coarser mesh displaces its structure, that is corrected in the same way.", "caveats": ["Holding 4f in the core can leave false steps in formation energy against La and Lu, which keep it in the valence. We haven't measured them in HSEsol. A frozen 4f shell overstates the lanthanides' contraction. In our r²SCAN tests against measured cells, insulators' volumes were typically 2% too large with Pr or Nd and 1 to 2% too small with Dy to Tm, against 0.5% too large with Y, La or Lu.", "HSEsol keeps HSE06's screening length, which HSE06's authors chose partly by its agreement with 13 solids' measured band gaps, and this crystal may have been among them.", "Our PAW files hold the 4f electrons of Sm in the core, as those of a trivalent ion, so its 4f moments and levels are left out unless a method treats that shell by name."]}, "notes": ["Sm is calculated as trivalent, with its 4f electrons held in the core, so their moment and levels are left out. Its PAW file is pslibrary's, regenerated by Quantum ESPRESSO 7.5's atomic code with an added f projector that was set by agreement with VASP.", "Holding 4f in the core can leave false steps in formation energy against La and Lu, which keep it in the valence. We haven't measured them in HSEsol. A frozen 4f shell overstates the lanthanides' contraction. In our r²SCAN tests against measured cells, insulators' volumes were typically 2% too large with Pr or Nd and 1 to 2% too small with Dy to Tm, against 0.5% too large with Y, La or Lu."], "structure": {"cell": {"a": 7.067, "b": 11.056, "c": 5.075, "beta": 130.79}, "sites": [["Sm", "4e", 0, 0.1298, 0.25], ["Nb", "4e", 0, 0.6029, 0.25], ["O", "8f", 0.1528, 0.2922, 0.6597], ["O", "8f", 0.2402, 0.4685, 0.2001]], "relaxed_in": "HSEsol", "starting_structure": "a calculated one from the Materials Project", "before_relaxation": {"space_group": "C2/c", "cell": {"a": 7.21, "b": 11.226, "c": 5.167, "beta": 131.41}, "sites": [["Sm", "4e", 0, 0.1289, 0.25], ["Nb", "4e", 0, 0.606, 0.25], ["O", "8f", 0.1562, 0.2908, 0.6606], ["O", "8f", 0.2443, 0.4679, 0.1991]]}}, "values": {"volume_Å3_per_atom": 12.51, "density_g_per_cm3": 6.8, "formation_energy_eV_per_atom": -3.347, "band_gap_eV": 5.14, "least_direct_gap_eV": 5.37, "magnetic_order_without_4f_moments": "none"}, "notes_on_the_results": {"notes": ["Relaxed SmNbO₄: space group C2/c, 12 atoms in the primitive cell, 12.51 Å³ per atom, 6.80 g/cm³", "Neighbours: Sm has 8 O at 2.35 to 2.45 Å. Nb has 6 O (2 at 1.84, 2 at 1.91 and 2 at 2.39 Å) [2 more O at 3.13 Å]. O1 has 1 Nb at 1.84 Å and 2 Sm at 2.35 and 2.40 Å. O2 has 2 Nb at 1.91 and 2.39 Å and 2 Sm at 2.38 and 2.45 Å. The shortest Nb–Nb distance is 3.41 Å, Sm–Nb 3.55 Å and Sm–Sm 3.78 Å.", "Formation energy: −3.347 eV per atom, from rhombohedral Sm (space group R-3m), bcc Nb (space group Im-3m) and O₂ molecules.", "Magnetism: no moments. Sm's 4f moment is left out, since its 4f electrons are held in the core.", "r²SCAN had relaxed the crystal to 12.94 Å³ per atom.", "Band gap (HSEsol): 5.14 eV, indirect, from Γ to the zone-boundary point k = (0, 1, 0). The least direct gap is 5.37 eV, at a point near k = (0, 0.78, 0). On this structure r²SCAN's gap is 4.15 eV, and its least direct gap is 4.35 eV. Here k is in the reciprocal axes of the conventional cell."]}, "run_times": {"this_calculation": ["The learned potential PET-OMat, first guess at the structure, which DFT may not use (12 atoms): 9 s on 4 vCPUs (AMD EPYC).", "Our DFT code, r²SCAN single point, 4 runs (12 atoms): from 4 s (3×3×3 k-mesh) to 9 s (288 k-points) on 4 vCPUs (AMD EPYC), summing to 28 s.", "Our DFT code, r²SCAN relaxation (12 atoms, 60 k-points, 7 steps): 9 s on 4 vCPUs (AMD EPYC).", "Our DFT code, HSEsol relaxation (12 atoms, 3×3×3 k-mesh, 11 steps): 2.1 min on 16 vCPUs (AMD EPYC).", "Our DFT code, r²SCAN single point with band energies, 2 runs (12 atoms, 60 k-points): 5 s (bands at 20 k-points) and 8 s (bands at 110 k-points) on 4 vCPUs (AMD EPYC).", "Our DFT code, HSEsol single point with band energies (12 atoms, 45 k-points, bands at 5 k-points): 50 s on 16 vCPUs (AMD EPYC).", "Together these used 51 vCPU-minutes."]}}